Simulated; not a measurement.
{"formula": "Ba2Pd4Zn3Ga", "space_group": "P-4m2", "property": "relaxed structure and formation energy", "method": {"name": "r²SCAN", "program": "dft", "known_error": "On alloys and other crystals with few anions or none in our tests, it missed measured formation enthalpies by 0.05 eV per atom and volumes by 1.5% on average. Its competing phases and elements may have used any of our builds. Put on one zero, their energies agreed within 0.13 meV per atom in nine of ten, but about one magnetic run in fifty ended in another state."}, "notes": ["A learned potential took the relaxation's first steps, and DFT finished it. No distortion of lower symmetry was looked for, except any that an order of spins or orbitals brings, so the crystal may be unstable against one.", "The hull is built from a list of measured and predicted phases of these elements, in the same method. Most of those were relaxed by a learned potential and then loosely by DFT, which in a few left the potential's cell as it was.", "In our tests the cohesive energies of 22 transition metals missed by 0.4 eV per atom on average, and a compound carries its elements' errors in proportion.", "The states at the Fermi level are averaged over about 0.1 eV.", "A label such as Pd1 counts that element's sites, in the structure's order.", "Our list of phases has no other structure of this formula, so none was compared."], "structure": {"cell": {"a": 4.499, "c": 10.393}, "sites": [["Ba", "2g", 0, 0.5, 0.2425], ["Pd", "1a", 0, 0, 0], ["Pd", "1b", 0.5, 0.5, 0], ["Pd", "2g", 0, 0.5, 0.6196], ["Zn", "1c", 0.5, 0.5, 0.5], ["Zn", "2g", 0, 0.5, 0.8769], ["Ga", "1d", 0, 0, 0.5]], "relaxed_in": "r²SCAN", "before_relaxation": {"source": "a calculated one from the Alexandria database", "space_group": "P-4m2", "cell": {"a": 4.57, "c": 10.406}, "sites": [["Ba", "2g", 0, 0.5, 0.2426], ["Pd", "1a", 0, 0, 0], ["Pd", "1b", 0.5, 0.5, 0], ["Pd", "2g", 0, 0.5, 0.6193], ["Zn", "1c", 0.5, 0.5, 0.5], ["Zn", "2g", 0, 0.5, 0.8774], ["Ga", "1d", 0, 0, 0.5]]}}, "values": {"formation_energy_eV_per_atom": -0.578, "energy_above_hull_meV_per_atom": 49, "cohesive_energy_eV_per_atom": 3.35, "band_gap_eV": 0.0, "states_at_fermi_level_per_eV_per_atom": 0.47, "unenhanced_sommerfeld_coefficient_mJ_per_K2_per_mol_of_atoms": 1.1, "density_g_per_cm3": 7.63, "volume_Å3_per_atom": 21.04, "magnetic_order": "none", "dimensions_of_bonding": 3, "is_polar": false, "nearest_neighbours_Å": {"Pd–Ga": 2.57, "Pd–Zn": 2.57, "Ba–Pd": 3.38}, "neighbours": {"Ba": "8 Pd (4 at 3.38 and 4 at 3.49 Å), 6 Zn (4 at 3.41 and 2 at 3.50 Å) and 2 Ga at 3.50 Å", "Pd1 and Pd2": "4 Zn at 2.59 Å, 4 Pd at 3.18 Å and 4 Ba at 3.38 Å [distorted cuboctahedron]", "Pd3": "3 Zn (2 at 2.57 and 1 at 2.67 Å), 2 Ga at 2.57 Å and 4 Ba at 3.49 Å", "Zn1": "4 Pd at 2.57 Å, 4 Ga at 3.18 Å and 4 Ba at 3.50 Å", "Zn2": "5 Pd (4 at 2.59 and 1 at 2.67 Å) and 4 Ba at 3.41 Å", "Ga": "4 Pd at 2.57 Å, 4 Zn at 3.18 Å and 4 Ba at 3.50 Å"}, "lowest_mixture_of_other_formulas": [{"formula": "BaPd3Zn2", "space_group": "P6/mmm", "share_of_atoms": 0.45, "formation_energy_eV_per_atom": -0.656, "structure_is_from": "Alexandria"}, {"formula": "BaPdGa", "space_group": "P2_13", "share_of_atoms": 0.3, "formation_energy_eV_per_atom": -0.705, "structure_is_from": "Alexandria"}, {"formula": "BaPd4Zn9", "space_group": "I4/mcm", "share_of_atoms": 0.175, "formation_energy_eV_per_atom": -0.461, "structure_is_by_analogy": true}, {"formula": "BaPd2Zn3", "space_group": "Cmcm", "share_of_atoms": 0.075, "formation_energy_eV_per_atom": -0.529, "structure_is_from": "OQMD"}], "energy_above_that_mixture_meV_per_atom": 49}, "notes_on_the_results": {"notes": ["The formation energy is relative to bcc Ba, fcc Pd (ferromagnetic in r²SCAN, unlike the real metal; the moments lower that metal by about 10 meV per Pd atom), hcp Zn and α-Ga.", "No lower state came from starting with parallel or opposed spins."]}, "run_times": {"relaxation_and_ground_state": ["The learned potential PET-MAD, first guess at the structure, which DFT may not use (10 atoms): 9 s on 4 vCPUs (AMD EPYC).", "r²SCAN single point, 8 runs: from 16 s (10 atoms, 144 k-points, light settings) to 62 s (20 atoms, 72 k-points, spin-polarised, light settings) on 4 vCPUs (AMD EPYC), summing to 3.8 min.", "r²SCAN single point, 2 runs (20 atoms, 72 k-points, spin-polarised, light settings): 25 to 29 s each on 16 vCPUs (AMD EPYC).", "r²SCAN relaxation (10 atoms, 192 k-points, 5 steps): 12 s on 16 vCPUs (AMD EPYC).", "r²SCAN single point with band energies (10 atoms, 216 k-points, bands at 121 k-points): 17 s on 16 vCPUs (AMD EPYC).", "Together these used 38 vCPU-minutes."]}}